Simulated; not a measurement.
{"formula": "CrNi6Ga", "space_group": "P4/mmm", "property": "plasma frequency and Fermi velocity", "method": {"name": "r²SCAN", "program": "The DFT code and BoltzTraP2 26.3.1", "known_error": "In our tests on 28 metals, its plasma frequencies missed the measured ones by 13% in the median and were mostly too high, most of all in the magnets Fe and FeSn, at 1.7 and 2.6 times the measured."}, "notes": ["BoltzTraP2 interpolated the bands from 1372 irreducible k-points. The sums over the Fermi surface are at 300 K, without spin–orbit coupling. The plasma frequency is Drude's, unscreened. All electrons are taken to have one mean free path λ, which isn't calculated. Correlations that make electrons heavier are left out.", "These are the figures of the magnetic order that is given, and can change much with that order.", "The remaining notes are on the crystal's structure and ground state.", "r²SCAN puts the magnetic metals Cr, Fe and Co too low in energy beside many of their compounds, so one that has been made can seem unstable, most of all where that element is among its competing phases.", "r²SCAN can give a metal moments that are too large, or that the real one lacks, and can choose the wrong order."], "values": {"plasma_frequency_eV": 3.28, "rms_fermi_velocity_1e5_m_per_s": 2.24, "resistivity_times_mean_free_path_1e-16_ohm_m2": 12.9, "lowest_plasma_frequency_eV": 2.92, "highest_plasma_frequency_eV": 3.45, "resistivity_times_mean_free_path_along_best_axis_1e-16_ohm_m2": 11.6, "resistivity_times_mean_free_path_along_worst_axis_1e-16_ohm_m2": 16.5, "spin_polarisation_of_current_percent": 7}, "structure": {"cell": {"a": 3.534, "c": 7.028}, "sites": [["Cr", "1a", 0, 0, 0], ["Ni", "1c", 0.5, 0.5, 0], ["Ni", "1d", 0.5, 0.5, 0.5], ["Ni", "4i", 0, 0.5, 0.2476], ["Ga", "1b", 0, 0, 0.5]], "relaxed_in": "r²SCAN", "starting_structure": "a calculated one, made by putting other elements into a structure from the Materials Project or the Crystallography Open Database and relaxing it with the learned potential PET-OMat"}, "ground_state": {"method": "r²SCAN", "program": "dft", "energy_above_hull_meV_per_atom": 9, "magnetic_order": "ferromagnetic"}, "notes_on_the_results": {"notes": ["The plasma frequency is 3.45 eV in the ab plane and 2.92 along c, with a root mean square of 3.28.", "The resistivity times λ is 11.6 × 10⁻¹⁶ Ω m² in the ab plane and 16.5 along c, with a harmonic mean of 12.9.", "The mean plasma frequency is 2.40 eV for the majority spin and 2.24 eV for the minority spin, which add in squares. In these sums the two spins have 0.81 and 0.09 states per eV and atom, with root-mean-square velocities of 1.72 and 4.80 × 10⁵ m/s. With one relaxation time, the current's spin polarisation is 7%, in favour of the majority spin."]}, "run_times": {"this_property": ["r²SCAN single point with band energies, 9 runs (8 atoms, 1,024 k-points, spin-polarised): from 11 s (bands at 93 k-points) to 47 s (bands at 320 k-points) on 16 vCPUs (AMD EPYC), summing to 3.7 min.", "BoltzTraP2, band interpolation and Boltzmann transport, 4 runs (8 atoms, 19 bands): from 10 s (224 irreducible k-points) to 25 s (1,372 irreducible k-points) on 4 vCPUs (AMD EPYC), summing to 63 s.", "Together these used 63 vCPU-minutes."]}}